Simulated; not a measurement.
{"formula": "LaY3Pt8", "space_group": "P3m1", "property": "electric field gradients and quadrupole couplings", "method": {"name": "r²SCAN", "program": "dft", "known_error": "These runs use's own PAW data, which differ from the ground state's."}, "notes": ["The gradients are for atoms at rest. Vzz is the tensor's principal value of largest size. A coupling is the size of eQVzz/h, for the isotope's tabulated quadrupole moment Q (Stone, IAEA, INDC(NDS)-0833, 2021). A site's number counts its element's sites in the structure's order.", "Spin–orbit coupling is left out, which can move the gradients at and beside Pt. In our tests it moved some heavy elements' by next to nothing, and Bi's in Bi₂Se₃ by over half."], "caution": "Some of these results are doubtful; see the notes after them.", "values": {"sites": {"La": {"Vzz_1e21_V_per_m2": 0.37, "asymmetry": 0.0, "isotope": "139La", "quadrupole_coupling_size_MHz": 1.87, "highest_NQR_line_MHz": 0.4}, "Y1": {"Vzz_1e21_V_per_m2": -0.13, "asymmetry": 0.0}, "Y2": {"Vzz_1e21_V_per_m2": -0.2, "asymmetry": 0.0}, "Y3": {"Vzz_1e21_V_per_m2": 0.42, "asymmetry": 0.0}, "Pt1": {"Vzz_1e21_V_per_m2": -9.12, "asymmetry": 0.0, "Vzz_axis": "along c"}, "Pt2": {"Vzz_1e21_V_per_m2": -13.7, "asymmetry": 0.0, "Vzz_axis": "along c"}, "Pt3": {"Vzz_1e21_V_per_m2": -21.0, "asymmetry": 0.16, "Vzz_axis": "at right angles to c"}, "Pt4": {"Vzz_1e21_V_per_m2": -17.6, "asymmetry": 0.33, "Vzz_axis": "at right angles to c"}}}, "structure": {"cell": {"a": 5.453, "c": 8.905}, "sites": [["La", "1a", 0, 0, 0], ["Y", "1a", 0, 0, 0.3745], ["Y", "1b", "1/3", "2/3", 0.4948], ["Y", "1b", "1/3", "2/3", 0.8594], ["Pt", "1c", "2/3", "1/3", 0.4314], ["Pt", "1c", "2/3", "1/3", 0.9322], ["Pt", "3d", 0.4978, 0.5022, 0.1862], ["Pt", "3d", 0.8347, 0.1653, 0.6795]], "relaxed_in": "r²SCAN", "starting_structure": "a calculated one from the Alexandria database"}, "ground_state": {"method": "r²SCAN", "program": "dft", "energy_above_hull_meV_per_atom": 103, "magnetic_order": "none"}, "notes_on_the_results": {"notes": ["By Löwdin's projections in the DFT code, Pt2's d orbitals hold 9.02 electrons, and dxy + dx²−y² − (dxz + dyz)/2 − dz² is +0.10, with z along the axis of Vzz; Pt3's d orbitals hold 8.97 electrons, and dxy + dx²−y² − (dxz + dyz)/2 − dz² is +0.09, with z along the axis of Vzz; Pt4's d orbitals hold 8.96 electrons, and dxy + dx²−y² − (dxz + dyz)/2 − dz² is +0.08, with z along the axis of Vzz. These counts move charge from anions to cations, so they compare only between sites with like neighbours, and to about 0.03 electron. A positive imbalance makes Vzz more positive, but uneven p orbitals, which aren't counted, often outweigh it.", "The gradient at Pt1, Pt2, Pt3 and Pt4 is what is left of large parts that cancel.", "At La, Y1, Y2 and Y3, a coarser mesh of k-points may change the gradient by up to a quarter, or by 0.04 × 10²¹ V/m² where it is small.", "We haven't compared a gradient at Pt1, Pt2, Pt3 and Pt4 with measurement, so the known error doesn't cover it."]}, "run_times": {"this_property": ["r²SCAN single point with electric field gradients (12 atoms, 972 k-points): 1.9 min on 4 vCPUs (Intel Xeon).", "r²SCAN single point with electric field gradients on a coarser k-mesh as a check (12 atoms, 450 k-points): 56 s on 4 vCPUs (Intel Xeon).", "r²SCAN single point (12 atoms, 450 k-points): 1.7 min on 4 vCPUs (Intel Xeon).", "Together these used 18 vCPU-minutes."]}}